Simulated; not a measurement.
{"formula": "Na2SnSiS4", "space_group": "Pmn2_1", "property": "electric field gradients and quadrupole couplings", "method": {"name": "r²SCAN+rVV10", "program": "dft", "known_error": "In our tests on 74 crystals, 83 quadrupole couplings of various elements lay typically 10% from the measured ones, and within 25% four times in five, though small ones can be far off."}, "notes": ["The gradients are for atoms at rest. Vzz is the tensor's principal value of largest size. A coupling is the size of eQVzz/h, for the isotope's tabulated quadrupole moment Q (Stone, IAEA, INDC(NDS)-0833, 2021). A site's number counts its element's sites in the structure's order.", "Spin–orbit coupling is left out, which can move the gradients at and beside Sn. In our tests it moved some heavy elements' by next to nothing, and Bi's in Bi₂Se₃ by over half.", "The remaining notes are on the crystal's structure and ground state.", "The gap in r²SCAN+rVV10 is typically 20 to 30% too narrow, by our tests."], "caution": "Some of these results are doubtful; see the notes after them.", "structure": {"cell": {"a": 9.347, "b": 7.005, "c": 5.858}, "sites": [["Na", "4b", 0.2399, 0.1793, 0], ["Sn", "2a", 0, 0.7337, 0.014], ["Si", "2a", 0, 0.3557, 0.5624], ["S", "2a", 0, 0.3843, 0.9288], ["S", "2a", 0, 0.6483, 0.4495], ["S", "4b", 0.1895, 0.2064, 0.4769]], "relaxed_in": "r²SCAN+rVV10", "starting_structure": "a calculated one from the Alexandria database"}, "values": {"sites": {"Na": {"Vzz_1e21_V_per_m2": -0.64, "asymmetry": 0.59, "Vzz_axis": "at 13° to its shortest bond (to S)", "isotope": "23Na", "quadrupole_coupling_size_MHz": 1.6, "highest_NQR_line_MHz": 0.844}, "Sn": {"Vzz_1e21_V_per_m2": -21.9, "asymmetry": 0.41}, "Si": {"Vzz_1e21_V_per_m2": 1.5, "asymmetry": 0.47}, "S1": {"Vzz_1e21_V_per_m2": -11.3, "asymmetry": 0.76, "isotope": "33S", "quadrupole_coupling_size_MHz": 18.9, "highest_NQR_line_MHz": 10.3}, "S2": {"Vzz_1e21_V_per_m2": 10.7, "asymmetry": 0.89, "isotope": "33S", "quadrupole_coupling_size_MHz": 17.9, "highest_NQR_line_MHz": 10.1}, "S3": {"Vzz_1e21_V_per_m2": 12.2, "asymmetry": 0.17, "isotope": "33S", "quadrupole_coupling_size_MHz": 20.5, "highest_NQR_line_MHz": 10.3}}}, "ground_state": {"method": "r²SCAN+rVV10", "program": "dft", "energy_above_hull_meV_per_atom": 47, "magnetic_order": "none"}, "notes_on_the_results": {"notes": ["Where the asymmetry is near 1, Vzz's sign and axis say little."]}, "run_times": {"this_property": ["r²SCAN+rVV10 single point with electric field gradients (16 atoms, 96 k-points): 49 s on 4 vCPUs (Intel Xeon)."]}}